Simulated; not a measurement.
{"formula": "Mg6Pt5Au", "space_group": "Cmmm", "property": "Mössbauer parameters", "of": {"nucleus": "197Au"}, "method": {"name": "r²SCAN", "program": "dft", "known_error": "Those of linear gold(I) were 11 to 38% too small, and those of square-planar gold(III) up to 1.9 mm/s off, most of all where the measured one is near zero."}, "notes": ["Spin–orbit coupling is left out, which can move the gradients at and beside Pt and Au. In our tests it moved some heavy elements' by next to nothing, and Bi's in Bi₂Se₃ by over half.", "The line was fitted to shifts from −1.47 to +2.45 mm/s, so one outside that range may be further off."], "values": {"sites": {"Au": {"isomer_shift_mm_per_s": null, "quadrupole_splitting_mm_per_s": 2.1, "Vzz_1e21_V_per_m2": 19.8, "asymmetry": 0.05, "Vzz_axis": "along c"}}}, "structure": {"cell": {"a": 4.195, "b": 12.58, "c": 7.155}, "sites": [["Mg", "4k", 0, 0, 0.2423], ["Mg", "8n", 0, 0.3313, 0.2452], ["Pt", "2b", 0.5, 0, 0], ["Pt", "4i", 0, 0.1663, 0], ["Pt", "4j", 0, 0.167, 0.5], ["Au", "2c", 0.5, 0, 0.5]], "relaxed_in": "r²SCAN", "starting_structure": "a calculated one from the Alexandria database"}, "ground_state": {"method": "r²SCAN", "program": "dft", "energy_above_hull_meV_per_atom": 10, "magnetic_order": "none"}, "notes_on_the_results": {"notes": ["The parameters are for atoms at rest. Velocities are for the γ ray of 77.3 keV. The splitting has the sign of eQVzz, for the ground level's tabulated quadrupole moment Q of +547 mb (Stone, IAEA, INDC(NDS)-0833, 2021).", "At Au the isomer shift comes out as +3.58 mm/s.", "By Löwdin's projections in the DFT code, Au's d orbitals hold 9.78 electrons, and dxy + dx²−y² − (dxz + dyz)/2 − dz² is −0.04, with z along the axis of Vzz. These counts move charge from anions to cations, so they compare only between sites with like neighbours, and to about 0.03 electron. A positive imbalance makes Vzz more positive, but uneven p orbitals, which aren't counted, often outweigh it.", "The isomer shift is against a source in Pt, from the density at the nucleus by a straight line that is fitted to the measured shifts of 12 sites. It misses those by nearly a fifth of their range, so the shift isn't given as a value.", "The remaining notes are on the crystal's structure and ground state.", "The crystal's relaxation began in space group P2/m with 12 atoms in the primitive cell, and ended within 0.03 Å of the higher symmetry of space group Cmmm."]}, "run_times": {"this_property": ["r²SCAN single point with electric field gradients (12 atoms, 1,050 k-points): 57 s on 4 vCPUs (Intel Xeon).", "r²SCAN single point with electric field gradients on a coarser k-mesh as a check (12 atoms, 480 k-points): 77 s on 4 vCPUs (Intel Xeon).", "r²SCAN single point (12 atoms, 480 k-points): 13 s on 16 vCPUs (AMD EPYC).", "Together these used 12 vCPU-minutes."]}}